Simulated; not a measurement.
{"formula": "Cu2ZnSnS4", "space_group": "I-42m", "property": "thermal expansion", "method": {"name": "the quasi-harmonic approximation to first order (Grüneisen's relation), by finite displacements in r²SCAN", "program": "The DFT code for the forces and stresses, with our own scripts for the phonons and their sums", "known_error": "In our test of r²SCAN on 31 insulators without moments, mostly simple and all bonded in three dimensions, the mean coefficient near 300 K was typically 9% from the measured one, and nine in ten were within 20%, while the seven whose axes were compared, all uniaxial, were typically 1 × 10⁻⁶/K off along an axis and 4 at worst, which a crystal that expands more may exceed."}, "notes": ["The phonons are frozen waves at 3 special wavevectors, in supercells of up to 32 atoms, with the crystal pulled and pushed by up to 0.8%.", "The modes and the stiffness are kept as at 0 K, so above 300 K a real crystal's coefficient usually rises further than these do.", "The full quasi-harmonic approximation, which lets the crystal soften as it swells, tends to overshoot in insulators. Here the full approximation takes each frequency as a straight line in the strain. In our test on seven cubic crystals, a fifth to a third of its rise over the first-order value came from that simplification.", "The listed modes are at the volume of 0 K, and their Grüneisen parameters are for pressure from all sides. A single mode's is less sure than a group's, above all at a low frequency.", "Left out are defects, melting and other changes of phase, and any anharmonicity beyond the modes' shift with strain.", "A mean coefficient is over the directions, and at one temperature unless a range is named. The bulk moduli are Reuss's bound. Those at 0 and 300 K are the static lattice's at those temperatures' volumes, so they have only the softening that comes from swelling. The modes are grouped by frequency, and their Grüneisen parameters are weighted by heat capacity. Those, the thermal pressures and any compliances are at the volume of 0 K with zero-point motion, and the mean coefficient is the thermal pressure over three times the modulus there.", "Wavevectors q are in the reciprocal axes of the conventional cell.", "The values leave out spin–orbit coupling.", "The remaining notes are on the crystal's structure and ground state.", "r²SCAN puts Cu's and Ag's filled d levels too high, so such a compound's gap is typically 0.6 to 1.1 eV too narrow, and can close."], "structure": {"cell": {"a": 5.404, "c": 10.855}, "sites": [["Cu", "4d", 0, 0.5, 0.25], ["Zn", "2a", 0, 0, 0], ["Sn", "2b", 0, 0, 0.5], ["S", "8i", 0.2424, 0.2424, 0.1328]], "relaxed_in": "r²SCAN", "starting_structure": "a calculated one from the Materials Project"}, "values": {"mean_linear_expansion_at_300_K_1e-6_per_K": 9.7, "expansion_by_axis_at_300_K_1e-6_per_K": {"a": 8.7, "b": 8.7, "c": 11.6}, "thermal_pressure_by_axis_at_300_K_MPa_per_K": {"a": 2.2, "b": 2.2, "c": 2.2}, "compliances_at_0_K_per_TPa": {"S11 + S12": 11.2, "S13": -6.88, "S33": 18.3}, "mean_linear_expansion_by_temperature_1e-6_per_K": {"100 K": 4.3, "200 K": 8.3, "300 K": 9.7, "400 K": 10.2, "500 K": 10.5, "700 K": 10.7, "1000 K": 10.8, "1300 K": 10.9}, "mean_linear_expansion_from_300_to_1000_K_1e-6_per_K": 10.6, "fully_quasi_harmonic_expansion_at_300_K_1e-6_per_K": 10.1, "mean_gruneisen_parameter_at_300_K": 1.15, "mean_frequency_by_half_of_the_modes_cm-1": {"lower": 98, "upper": 294}, "gruneisen_parameter_by_half_of_the_modes": {"lower": 0.6, "upper": 1.8}, "part_of_mean_expansion_by_half_of_the_modes_1e-6_per_K": {"lower": 2.6, "upper": 7.0}, "thermal_pressure_at_300_K_MPa_per_K": 2.2, "zero_point_swelling_percent_of_volume": 0.59, "volume_at_300_K_Å3_per_atom": 20.03, "density_at_300_K_g_per_cm3": 4.55, "static_bulk_modulus_GPa": 77, "bulk_modulus_at_0_K_GPa": 76, "bulk_modulus_at_300_K_GPa": 74, "heat_capacity_at_constant_pressure_at_300_K_J_per_K_mol_atoms": 23.0, "specific_heat_at_300_K_J_per_g_K": 0.419, "calculated_wavevectors": [{"at": "q = (0, 0, 1/2)", "percent_of_zone": 25.0, "modes_as_cm-1_and_gruneisen_parameter": [[42, -0.1], [42, -0.1], [69, 1.6], [74, -0.6], [74, -0.6], [77, 0.2], [91, -0.3], [96, 0.5], [96, 0.5], [146, 2.0], [159, 1.7], [159, 1.7], [237, 2.61], [237, 2.61], [276, 1.98], [280, 2.08], [280, 2.08], [285, 1.64], [299, 1.71], [299, 1.63], [324, 1.45], [326, 1.38], [326, 1.38], [354, 1.25]]}, {"at": "q = (1/2, 0, 0)", "percent_of_zone": 50.0, "modes_as_cm-1_and_gruneisen_parameter": [[65, -0.3], [68, -0.3], [71, -0.1], [71, -0.1], [89, 1.0], [94, 1.0], [99, 0.1], [100, 0.5], [124, 1.4], [140, 1.6], [143, 1.7], [149, 2.1], [257, 2.3], [260, 2.22], [265, 1.98], [274, 1.94], [278, 2.04], [285, 1.75], [289, 1.88], [293, 1.78], [305, 1.48], [327, 1.38], [347, 1.32], [352, 1.26]]}, {"at": "q = (1/2, 1/2, 1/2)", "percent_of_zone": 25.0, "modes_as_cm-1_and_gruneisen_parameter": [[60, -0.8], [62, -0.7], [64, -0.9], [64, -0.9], [81, 0.1], [82, 0.5], [82, 0.5], [82, 0.0], [140, 2.0], [146, 2.4], [152, 1.2], [152, 1.2], [241, 2.68], [242, 2.61], [267, 2.06], [267, 2.06], [286, 1.76], [288, 1.6], [296, 1.73], [296, 1.73], [324, 1.39], [324, 1.39], [330, 1.52], [353, 1.29]]}]}, "measured": ["Measured on Cu2ZnSnS4 (ordered kesterite, I-4): bulk modulus 74 GPa (300 K, high-pressure powder XRD).", "Measured: density 4.54 g/cm³ (kesterite, powder, measured density, not X-ray, direct density measurement).", "Measured: density 4.567 g/cm³ (kesterite, powder, X-ray density, X-ray diffraction).", "Measured on Cu2ZnSnS4 (I-4): heat capacity 190 J/(mol K) (polycrystal, 295 K, relaxation calorimetry).", "Measured on Cu2ZnSnS4 (I-4): heat capacity 190 J/(mol K), or 23.75 J/(K·mol of atoms) (polycrystal, 295 K, relaxation calorimetry).", "Measured on ZnCu2SnS4 (I-4): volume 20.02 Å³/atom (293 K, diffraction)."], "ground_state": {"method": "r²SCAN", "program": "dft", "energy_above_hull_meV_per_atom": 5, "magnetic_order": "none"}, "notes_on_the_results": {"notes": ["As a check, a set that samples the zone more coarsely (2 special wavevectors, in supercells of up to 16 atoms) gives a mean coefficient of 9.6 × 10⁻⁶/K and a mean Grüneisen parameter of 1.14, both at 300 K. Along an axis the two sets' coefficients differ by up to 0.1 × 10⁻⁶/K. Both sets were chosen by the learned potentials PET-OMAD and PET-MAD, which give 7.9 and 8.7 × 10⁻⁶/K for the mean coefficient at 300 K, on structures that the potentials relaxed and DFT didn't.", "In the coarser set of wavevectors, the Grüneisen parameters of the groups of modes differ by up to 0.02, and their mean frequencies by up to 1%.", "Modes with a negative Grüneisen parameter cancel 6% of what the rest adds to the mean coefficient. In the coarser set that share is 5%.", "In DFT the crystal has no imaginary mode at the wavevectors that were calculated for these numbers, near the volume that zero-point motion gives it. It is stable throughout the zone in the learned potentials PET-OMAD, PET-MAD and PET-OMat, on structures that the potentials relaxed and DFT didn't.", "A separate calculation of its harmonic spectrum, by frozen waves, found no imaginary mode at its own wavevectors."]}, "run_times": {"this_property": ["The learned potential PET-OMAD, relaxation, and quasi-harmonic phonons in supercells (8-atom unit cell): 1.9 min on 4 vCPUs (AMD EPYC).", "The learned potential PET-MAD, relaxation, and quasi-harmonic phonons in supercells (8-atom unit cell): 2.8 min on 4 vCPUs (AMD EPYC).", "The learned potential PET-OMat, relaxation, and quasi-harmonic phonons in supercells (8-atom unit cell): 1.8 min on 4 vCPUs (AMD EPYC).", "r²SCAN single point, 14 runs (8 atoms, 392 k-points): 13 to 18 s each on 4 vCPUs (AMD EPYC), summing to 3.5 min.", "r²SCAN single point, 124 runs: from 15 s (16 atoms, 192 k-points) to 80 s (32 atoms, 120 k-points) on 16 vCPUs (AMD EPYC), summing to 78 min.", "Together these used 21 vCPU-hours."]}}